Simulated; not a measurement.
{"formula": "Au4InSnBi2", "space_group": "Imma", "property": "electric field gradients and quadrupole couplings", "method": {"name": "r²SCAN", "program": "dft", "known_error": "These runs use's own PAW data, which differ from the ground state's."}, "notes": ["Spin–orbit coupling is left out, which can move the gradients at and beside Au, In, Sn and Bi. In our tests it moved some heavy elements' by next to nothing, and Bi's in Bi₂Se₃ by over half."], "caution": "Some of these results are doubtful; see the notes after them.", "structure": {"cell": {"a": 8.037, "b": 8.307, "c": 11.573}, "sites": [["Au", "8h", 0, 0.011, 0.2438], ["Au", "8i", 0.2375, 0.25, 0.0051], ["In", "4c", 0.25, 0.25, 0.25], ["Sn", "4a", 0, 0, 0], ["Bi", "4b", 0, 0, 0.5], ["Bi", "4d", 0.25, 0.25, 0.75]], "relaxed_in": "r²SCAN", "starting_structure": "a calculated one from the Alexandria database"}, "values": {"sites": {"Au1": {"Vzz_1e21_V_per_m2": 2.89, "asymmetry": 0.57, "isotope": "197Au", "quadrupole_coupling_size_MHz": 38.2, "highest_NQR_line_MHz": 20.1}, "Au2": {"Vzz_1e21_V_per_m2": -3.18, "asymmetry": 0.79, "isotope": "197Au", "quadrupole_coupling_size_MHz": 42.1, "highest_NQR_line_MHz": 23.1}, "In": {"Vzz_1e21_V_per_m2": -2.79, "asymmetry": 0.5, "isotope": "115In", "quadrupole_coupling_size_MHz": 52.0, "highest_NQR_line_MHz": 8.49}, "Sn": {"Vzz_1e21_V_per_m2": -5.18, "asymmetry": 0.05}, "Bi1": {"Vzz_1e21_V_per_m2": 9.98, "asymmetry": 0.66, "Vzz_axis": "at 59° to its shortest bond (to Au)", "isotope": "209Bi", "quadrupole_coupling_size_MHz": 102, "highest_NQR_line_MHz": 16.4}, "Bi2": {"Vzz_1e21_V_per_m2": 9.56, "asymmetry": 0.67, "Vzz_axis": "at 55° to its shortest bond (to Au)", "isotope": "209Bi", "quadrupole_coupling_size_MHz": 97.5, "highest_NQR_line_MHz": 15.6}}}, "ground_state": {"method": "r²SCAN", "program": "dft", "energy_above_hull_meV_per_atom": 55, "magnetic_order": "none"}, "notes_on_the_results": {"notes": ["The gradients are for atoms at rest. Vzz is the tensor's principal value of largest size. A coupling is the size of eQVzz/h, for the isotope's tabulated quadrupole moment Q (Stone, IAEA, INDC(NDS)-0833, 2021, and for Bi arXiv:2503.19488). A site's number counts its element's sites in the structure's order.", "At Bi1, a coarser mesh of k-points changes the gradient by 23%.", "At Bi2, a coarser mesh of k-points changes the gradient by 20%.", "By Löwdin's projections in the DFT code, Bi1's p orbital along the axis of Vzz holds 1.05 electrons, and the two across it 1.07 each on average; Bi2's p orbital along the axis of Vzz holds 1.04 electrons, and the two across it 1.07 each on average. These counts move charge from anions to cations, so they compare only between sites with like neighbours, and to about 0.03 electron. In our tests an imbalance of under 0.2 electron followed the gradient poorly.", "The gradient at Au1 and Au2 is less sure than the known error says. Those of linear gold(I) were 11 to 38% too small, and those of square-planar gold(III) up to 1.9 mm/s off, most of all where the measured one is near zero.", "At Au1, Au2, In and Sn, a coarser mesh of k-points may change the gradient by up to a quarter, or by 0.04 × 10²¹ V/m² where it is small."]}, "run_times": {"this_property": ["r²SCAN single point with electric field gradients (16 atoms, 8×8×8 k-mesh): 1.8 min on 4 vCPUs (Intel Xeon).", "r²SCAN single point with electric field gradients on a coarser k-mesh as a check (16 atoms, 6×6×6 k-mesh): 65 s on 4 vCPUs (Intel Xeon).", "r²SCAN single point (16 atoms, 6×6×6 k-mesh): 29 s on 16 vCPUs (Intel Xeon).", "Together these used 19 vCPU-minutes."]}}